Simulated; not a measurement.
{"formula": "Sc3Mn2Co7", "space_group": "R-3m", "property": "magnetocrystalline anisotropy and orbital moments", "method": {"name": "r²SCAN with spin–orbit coupling, in the projected form, by second variation, summed by tetrahedra, without the spins' canting", "program": "dft", "known_error": "On 20 ferromagnetic metals in our tests, given their measured structures and orders, it had the measured easy direction for 16 and the anisotropy constant within a factor of two for 10, but another order can reverse its sign. r²SCAN has no unique form for spins that can tilt. On 60 random magnets with small cells, in the DFT code but with smearing, older PAW data and coarser k-meshes, the spin–orbit part in its multicollinear form, which we trust less, differed from the projected form's by a median of 21%, and had the other sign for 6."}, "notes": ["The anisotropy is for 0 K, and includes the dipolar energy. We haven't tested the orbital moments against measurements.", "An element's sites are numbered as they come in the structure.", "The remaining notes are on the crystal's structure and ground state.", "r²SCAN puts the magnetic metals Cr, Fe and Co too low in energy beside many of their compounds, so one that has been made can seem unstable, most of all where that element is among its competing phases.", "r²SCAN can give a metal moments that are too large, or that the real one lacks, and can choose the wrong order."], "caution": "Some of these results are doubtful; see the notes after them.", "structure": {"cell": {"a": 4.946, "c": 23.476}, "sites": [["Sc", "3a", 0, 0, 0], ["Sc", "6c", 0, 0, 0.1415], ["Mn", "6c", 0, 0, 0.3339], ["Co", "3b", 0, 0, 0.5], ["Co", "18h", 0.1646, 0.8354, 0.2472]], "relaxed_in": "r²SCAN", "starting_structure": "a calculated one from the Alexandria database"}, "values": {"anisotropy_constant_MJ_per_m3": 0.027, "anisotropy_energy_meV_per_magnetic_atom": 0.0031, "easy_axis": "c", "direction_is_clear_of_the_k_point_error": false, "spin_magnetisation_T": 1.09, "orbital_moments_μB": {"spins along c": {"Sc1": -0.017, "Sc2": -0.015, "Mn": 0.005, "Co1": 0.072, "Co2": 0.085}, "spins along a": {"Sc1": -0.006, "Sc2": -0.01, "Mn": 0.017, "Co1": 0.066, "Co2": 0.077}}}, "ground_state": {"method": "r²SCAN", "program": "dft", "energy_above_hull_meV_per_atom": 47, "magnetic_order": "ferromagnetic"}, "notes_on_the_results": {"notes": ["Spin–orbit coupling is added to the collinear state by second variation. In r²SCAN the spin moments within atomic spheres are Sc1 −0.36, Sc2 −0.39, Mn 3.30, Co1 1.79, Co2 1.67 μB. The magnetic atoms are taken to be those of Mn, Co1 and Co2.", "The easy axis comes out as c. Spins at right angles to it, along a, cost 0.0031 meV per magnetic atom more, so K = 0.0271 MJ/m³, to within about 0.0261 from the k-points and how they are summed. K is too near its error, so which direction is easier isn't settled.", "In meV per magnetic atom, the energy along a less that along c is made of −0.0117 from spin–orbit coupling in second variation with smearing, −0.0010 from removing the smearing and +0.0157 from the dipolar fields between the atoms (without a sample's shape). Half the change in each element's spin–orbit energy is Sc +0.0040, Mn −0.0657, Co +0.0503. That splits what two elements cause together equally between them, and would add up to the first part if second order were exact.", "Orbital moments are means over a site's atoms, projected on orthogonalised (Löwdin) atomic orbitals, in second variation, and positive where parallel to the atom's spin.", "The anisotropy field 2|K|/M would be 0.062 T and the hardness 0.17, but no field, magnetic hardness or energy product is given as a value, since K's sign isn't settled.", "The elements' parts nearly cancel, so second variation may be far off a self-consistent result.", "The dipolar part is summed over the spin density of the run without spin–orbit coupling. It leaves out each atom's field on itself, taking an atom to be all the points that lie nearest to it. With touching spheres as the atoms, it would be +0.0159 meV per magnetic atom, in place of +0.0157.", "In its projected form, r²SCAN sees the spin density only along the direction that is being tested, so a tilt of the spins away from that direction has no exchange field. Symmetry lets the spins cant when they lie along some of these directions. The projected form leaves out the energy of that canting, which can exceed the whole anisotropy, and reverse its sign.", "The finest k-mesh has 2,048 points. The directions' energies are summed on it by tetrahedra, which have no smearing but converge more slowly with the k-mesh. The density, the spin and orbital moments and the elements' shares have a Gaussian smearing of 0.1 eV. The PAW data and the cutoff, of 561 eV, are the defaults of the DFT code."]}, "run_times": {"this_property": ["r²SCAN single point (12 atoms, 256 k-points, spin-polarised): 42 s on 4 vCPUs (Intel Xeon).", "NumPy and SciPy, dipolar sum over the spin density: 9 s on 4 vCPUs (Intel Xeon).", "r²SCAN single point with force-theorem magnetic anisotropy, continued from the converged state (12 atoms, 256 k-points, 2,048-point k-mesh for the non-self-consistent bands, spin-polarised): 7.0 min on 4 vCPUs (Intel Xeon).", "Together these used 31 vCPU-minutes."]}}